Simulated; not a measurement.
{"formula": "La3Mg3Ga8", "space_group": "Immm", "property": "plasma frequency and Fermi velocity", "method": {"name": "r²SCAN", "program": "The DFT code and BoltzTraP2 26.3.1", "known_error": "In our tests on 28 metals, its plasma frequencies missed the measured ones by 13% in the median and were mostly too high, most of all in the magnets Fe and FeSn, at 1.7 and 2.6 times the measured."}, "notes": ["BoltzTraP2 interpolated the bands from 2236 irreducible k-points. The sums over the Fermi surface are at 300 K, without spin–orbit coupling. The plasma frequency is Drude's, unscreened. All electrons are taken to have one mean free path λ, which isn't calculated. Correlations that make electrons heavier are left out."], "values": {"plasma_frequency_eV": 3.05, "rms_fermi_velocity_1e5_m_per_s": 4.54, "resistivity_times_mean_free_path_1e-16_ohm_m2": 26.0, "lowest_plasma_frequency_eV": 2.77, "highest_plasma_frequency_eV": 3.36, "resistivity_times_mean_free_path_along_best_axis_1e-16_ohm_m2": 20.1, "resistivity_times_mean_free_path_along_worst_axis_1e-16_ohm_m2": 35.8}, "structure": {"cell": {"a": 4.399, "b": 9.79, "c": 13.929}, "sites": [["La", "2a", 0, 0, 0], ["La", "4i", 0, 0, 0.2991], ["Mg", "2d", 0.5, 0, 0.5], ["Mg", "4h", 0, 0.2114, 0.5], ["Ga", "8l", 0, 0.2768, 0.1439], ["Ga", "8l", 0, 0.3667, 0.3371]], "relaxed_in": "r²SCAN", "starting_structure": "a calculated one from the Alexandria database"}, "ground_state": {"method": "r²SCAN", "program": "dft", "energy_above_hull_meV_per_atom": 24, "magnetic_order": "none"}, "notes_on_the_results": {"notes": ["The plasma frequency is 3.36 eV along b, 3.00 along a and 2.77 along c, with a root mean square of 3.05. On their own k-mesh, these sums have 0.37 states per eV and atom at the Fermi level.", "The resistivity times λ is 20.1 × 10⁻¹⁶ Ω m² along b, 26.6 along a and 35.8 along c, with a harmonic mean of 26.0."]}, "run_times": {"this_property": ["r²SCAN single point with band energies, 9 runs (14 atoms, 144 k-points): from 12 s (bands at 54 k-points) to 1.9 min (bands at 2,236 k-points) on 16 vCPUs (AMD EPYC), summing to 6.5 min.", "BoltzTraP2, band interpolation and Boltzmann transport, 5 runs (14 atoms, 4 bands): from 3 s (54 irreducible k-points) to 21 s (2,236 irreducible k-points) on 4 vCPUs (AMD EPYC), summing to 35 s.", "Together these used 1.8 vCPU-hours."]}}